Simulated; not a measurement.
{"material": "amorphous SiO₂/largely crystalline HfO₂ with an oxide layer of 50% B and 50% La", "family": "dipole layers between amorphous silica and largely crystalline hafnia", "design": {"dopant": "B", "codopant": "La", "share": 50}, "added_cations_1e14_per_cm2": {"B": 3.63, "La": 3.63}, "method": "Learned potentials made this structure. NEP89 quenched the two films, and PET-MAD relaxed them, and then, with every mass set to 25 u, melted the middle of the stack at 5000 K, held it at 3200 K for 4.5 ps, cooled it to 1400 K in 9 ps and then to 100 K, and relaxed it. r²SCAN at 500 eV (PAW, Γ point, dipole correction) then relaxed it for up to 12 steps, towards 0.12 eV/Å. Atoms tagged 0 stayed where the potentials put them, and those tagged 2 moved as one body. The undoped stacks' and crystalline oxides' values were calculated beforehand in the DFT code, with the same PAW files. A threshold shift is the vacuum step of a blank, which is the same stack with a layer of HfO₂, less this stack's.", "check_against_measurements": "This method missed its check: for six elements, differences between mean shifts were 0.32 V off, where 0.25 was allowed and predicting no change gives 0.44. That supports a large change's direction, and not its size. The other quantities are unchecked.", "limits": "There is no silicon channel, gate metal or fixed charge, and the layer was put at the interface by hand. The potentials have no explicit long-range electrostatics. PET-MAD's energies favour large dipoles more than r²SCAN's do, so it probably exaggerates differences between layers. The slab's free faces can set its gap. The melt's height is fixed by an assumed volume for each oxide, which the added thickness mostly repeats.", "note": "This is one small glass. Its step scatters from glass to glass by 0.6 to 1.2 V, depending on the layer, so only the mean of many is a prediction. A state's shares are as the DFT code divides it among the atoms, and another division would give other shares.", "zero_of_the_shifts": "The blank only adds HfO₂ to HfO₂, which should shift nothing, yet its vacuum step lies 0.26 ± 0.05 V from that of the stack with no layer, for an unknown cause. So the zero of these shifts is unsure by about that much, and those from the blank were mostly more negative than the measured ones.", "threshold_shift_of_all_cells_V": {"mean": -0.439, "standard_error": 0.071, "cells": 127, "mean_from_the_stack_with_no_layer": -0.179}, "r2SCAN": {"vacuum_step_hafnia_less_silica_eV": -1.88, "slab_gap_eV": 3.432, "highest_filled_state_shares": {"O": 0.95, "Si": 0.03, "Hf": 0.0, "La": 0.01, "B": 0.0}, "lowest_empty_state_shares": {"O": 0.39, "Si": 0.0, "Hf": 0.61, "La": 0.0, "B": 0.0}, "threshold_shift_V": 0.253, "largest_force_left_eV_per_angstrom": 0.101, "dopants": {"B": {"effective_coordination_number": 2.9, "oxygen_bond_angstrom": 1.372, "share_of_its_oxygens_on_Si": 0.42, "share_of_its_oxygens_on_Hf": 0.33}, "La": {"effective_coordination_number": 4.74, "oxygen_bond_angstrom": 2.379, "share_of_its_oxygens_on_Si": 0.44, "share_of_its_oxygens_on_Hf": 0.44}}, "Si_O_Si_bridges": 41, "oxygens_on_one_Si": 14, "O_O_bonds": 0}, "structure_from_the_learned_potentials": {"cell_angstrom": [10.5, 10.5, 29.0], "elements": "O O O Si O Si Si Si O O O O O O Si O Si Si O O O O O O Si O Si O O Si Si Si O Si O O O Si Si O O O O O O O O Si O O O Si O Si O O O O O O Si O Si O Si O Si O Si O Si O O O O O O O Hf O O O O O O Hf Hf Hf O Hf O Hf O O Hf O O O O O O O O O O Hf O O Hf O O O O Hf O Hf Hf O O O O Hf O Hf O O Hf O O O Hf Hf O O Hf Hf Hf Hf O Hf Hf O O Hf O O La La O O O La O O B B O O B La O B O O", "tags": "10100011111111100111100011000101010111110011101110101110000000100111000011211211212212221111122212121121122211221111222221211221111121222221222111111111111111111111", "positions_angstrom": [[5.942, 9.882, 9.709], [4.009, 0.845, 5.733], [10.34, 8.152, 12.221], [4.506, 9.771, 5.848], [3.148, 3.468, 6.201], [2.521, 4.906, 6.797], [3.172, 4.869, 9.775], [9.144, 2.966, 9.236], [6.247, 10.01, 12.209], [10.212, 3.828, 12.26], [1.004, 9.678, 14.977], [7.796, 8.232, 12.251], [3.909, 6.154, 10.418], [1.678, 6.545, 14.936], [8.117, 6.522, 16.189], [4.399, 2.02, 8.093], [7.486, 9.611, 6.04], [4.366, 2.021, 9.744], [4.158, 7.557, 16.214], [3.316, 0.959, 10.415], [8.188, 0.554, 10.884], [7.993, 0.663, 5.898], [10.472, 0.589, 6.283], [8.596, 8.468, 5.625], [6.627, 0.393, 10.789], [5.572, 7.823, 11.481], [9.773, 7.464, 6.181], [3.448, 8.718, 5.137], [9.188, 4.302, 8.311], [2.5, 0.931, 11.851], [3.411, 1.947, 6.796], [8.913, 3.512, 13.267], [0.634, 7.739, 5.292], [0.83, 3.429, 11.163], [2.069, 1.305, 7.454], [1.298, 10.284, 11.711], [2.546, 8.087, 12.408], [9.041, 7.636, 11.361], [1.321, 8.62, 11.576], [8.093, 3.503, 10.353], [2.666, 6.396, 6.089], [0.243, 10.16, 8.678], [9.082, 8.466, 9.972], [1.69, 4.654, 10.452], [1.843, 2.422, 11.917], [9.349, 5.873, 6.108], [5.775, 1.75, 10.516], [0.266, 6.401, 15.679], [1.168, 8.145, 10.013], [8.902, 1.745, 8.177], [3.989, 3.534, 10.151], [9.834, 4.478, 6.822], [6.438, 5.525, 10.527], [7.791, 4.895, 11.14], [0.064, 2.664, 9.951], [1.863, 9.152, 6.977], [10.144, 7.732, 7.758], [6.03, 9.548, 5.267], [9.42, 3.087, 6.017], [0.948, 4.583, 6.971], [9.185, 1.55, 6.576], [3.348, 5.159, 8.154], [5.402, 6.736, 10.274], [7.209, 9.273, 7.602], [2.166, 7.961, 5.863], [7.752, 4.562, 12.729], [10.418, 8.627, 9.068], [8.928, 6.078, 11.013], [1.078, 0.036, 7.338], [4.611, 9.432, 7.446], [5.838, 8.989, 8.4], [5.655, 7.423, 8.789], [8.413, 7.842, 19.716], [5.847, 7.778, 20.057], [1.751, 4.371, 23.811], [3.144, 1.199, 19.472], [0.422, 4.92, 16.514], [4.19, 0.862, 23.86], [9.882, 0.953, 18.38], [0.559, 4.263, 20.255], [1.786, 2.624, 21.854], [2.91, 4.325, 19.083], [1.75, 0.871, 23.807], [7.003, 7.866, 23.811], [3.59, 9.413, 18.67], [5.628, 4.365, 22.337], [0.38, 4.368, 22.335], [8.296, 6.114, 23.435], [0.73, 2.778, 18.052], [7.156, 2.621, 19.637], [9.263, 6.385, 15.043], [1.997, 5.987, 19.843], [0.432, 1.374, 14.238], [4.193, 4.364, 23.861], [5.628, 0.863, 22.338], [9.441, 0.867, 23.863], [6.053, 9.642, 18.082], [1.788, 9.616, 21.853], [4.154, 0.798, 16.352], [9.444, 4.366, 23.861], [0.642, 9.732, 18.404], [0.977, 7.987, 20.21], [9.759, 2.619, 22.045], [3.382, 0.706, 13.196], [5.921, 2.354, 18.15], [8.294, 9.614, 23.436], [9.764, 9.619, 22.047], [4.511, 2.614, 22.048], [7.257, 9.584, 19.701], [5.935, 4.376, 20.234], [7.038, 6.117, 21.852], [9.762, 6.116, 22.042], [3.272, 6.876, 18.71], [0.548, 2.902, 15.685], [8.382, 4.47, 19.836], [9.839, 4.404, 18.461], [8.293, 2.616, 23.438], [4.513, 9.613, 22.045], [7.039, 9.61, 21.854], [7.002, 4.368, 23.808], [1.752, 7.865, 23.805], [4.767, 0.752, 18.271], [1.789, 6.113, 21.849], [10.09, 7.987, 18.538], [2.454, 3.296, 15.374], [4.513, 6.114, 22.045], [0.377, 0.87, 22.338], [5.876, 0.765, 20.212], [0.197, 0.973, 16.45], [8.476, 9.997, 15.285], [2.024, 9.855, 19.775], [1.929, 2.745, 19.723], [9.444, 7.864, 23.857], [8.718, 2.664, 18.108], [0.38, 7.865, 22.333], [5.631, 7.863, 22.338], [3.044, 6.113, 23.433], [3.043, 2.616, 23.436], [4.193, 7.863, 23.861], [7.047, 6.0, 19.668], [3.044, 9.612, 23.435], [7.036, 2.614, 21.855], [7.0, 0.865, 23.808], [4.82, 7.934, 18.024], [4.966, 4.368, 16.225], [0.621, 1.004, 20.154], [9.075, 0.089, 13.03], [4.377, 2.235, 14.795], [0.443, 6.136, 18.699], [8.201, 2.082, 13.264], [0.139, 7.654, 16.691], [2.979, 5.401, 16.659], [7.627, 8.05, 16.394], [6.9, 5.563, 15.744], [5.905, 5.252, 16.621], [8.288, 9.303, 16.381], [8.726, 9.691, 17.709], [8.573, 5.99, 17.704], [0.544, 0.394, 15.216], [2.962, 8.758, 14.493], [9.538, 3.725, 14.738], [6.5, 8.674, 11.979], [5.857, 5.977, 17.867], [8.387, 0.772, 19.776]]}, "structure_after_r2SCAN": {"cell_angstrom": [10.5, 10.5, 29.0], "elements": "O O O Si O Si Si Si O O O O O O Si O Si Si O O O O O O Si O Si O O Si Si Si O Si O O O Si Si O O O O O O O O Si O O O Si O Si O O O O O O Si O Si O Si O Si O Si O Si O O O O O O O Hf O O O O O O Hf Hf Hf O Hf O Hf O O Hf O O O O O O O O O O Hf O O Hf O O O O Hf O Hf Hf O O O O Hf O Hf O O Hf O O O Hf Hf O O Hf Hf Hf Hf O Hf Hf O O Hf O O La La O O O La O O B B O O B La O B O O", "tags": "10100011111111100111100011000101010111110011101110101110000000100111000011211211212212221111122212121121122211221111222221211221111121222221222111111111111111111111", "positions_angstrom": [[5.9, 9.898, 9.696], [4.009, 0.845, 5.733], [10.434, 8.088, 12.177], [4.506, 9.771, 5.848], [3.148, 3.468, 6.201], [2.521, 4.906, 6.797], [3.18, 4.89, 9.77], [9.13, 2.963, 9.229], [6.333, 10.008, 12.176], [10.258, 3.91, 12.252], [1.035, 9.82, 14.672], [7.873, 8.222, 12.25], [3.926, 6.16, 10.432], [1.824, 6.742, 14.674], [8.26, 6.668, 15.884], [4.399, 2.02, 8.093], [7.486, 9.611, 6.04], [4.349, 2.032, 9.726], [4.358, 7.72, 15.917], [3.274, 0.95, 10.305], [8.176, 0.592, 10.742], [7.993, 0.663, 5.898], [10.472, 0.589, 6.283], [8.596, 8.468, 5.625], [6.617, 0.404, 10.749], [5.651, 7.821, 11.47], [9.773, 7.464, 6.181], [3.448, 8.718, 5.137], [9.188, 4.302, 8.311], [2.461, 0.948, 11.727], [3.411, 1.947, 6.796], [8.931, 3.562, 13.22], [0.634, 7.739, 5.292], [0.834, 3.484, 11.122], [2.069, 1.305, 7.454], [1.26, 10.299, 11.604], [2.672, 8.188, 12.249], [9.102, 7.61, 11.35], [1.37, 8.624, 11.492], [8.075, 3.498, 10.336], [2.666, 6.396, 6.089], [0.243, 10.16, 8.678], [9.115, 8.49, 9.991], [1.685, 4.707, 10.417], [1.861, 2.454, 11.818], [9.349, 5.873, 6.108], [5.729, 1.754, 10.551], [0.41, 6.578, 15.398], [1.206, 8.13, 9.942], [8.902, 1.745, 8.177], [3.975, 3.542, 10.161], [9.834, 4.478, 6.822], [6.436, 5.513, 10.489], [7.797, 4.906, 11.093], [0.053, 2.688, 9.946], [1.863, 9.152, 6.977], [10.144, 7.732, 7.758], [6.03, 9.548, 5.267], [9.42, 3.087, 6.017], [0.948, 4.583, 6.971], [9.185, 1.55, 6.576], [3.348, 5.159, 8.154], [5.417, 6.741, 10.269], [7.209, 9.273, 7.602], [2.166, 7.961, 5.863], [7.766, 4.606, 12.685], [10.428, 8.628, 9.053], [8.946, 6.072, 10.942], [1.078, 0.036, 7.338], [4.611, 9.432, 7.446], [5.838, 8.989, 8.4], [5.655, 7.423, 8.789], [8.582, 7.997, 19.403], [6.03, 7.937, 19.736], [1.987, 4.553, 23.496], [3.316, 1.387, 19.11], [0.591, 5.109, 16.232], [4.426, 1.044, 23.546], [10.044, 1.123, 18.106], [0.751, 4.432, 19.95], [2.022, 2.806, 21.54], [3.041, 4.508, 18.717], [1.986, 1.052, 23.493], [7.238, 8.047, 23.497], [3.771, 9.578, 18.37], [5.863, 4.547, 22.023], [0.615, 4.549, 22.021], [8.532, 6.296, 23.121], [0.873, 2.949, 17.742], [7.326, 2.785, 19.328], [9.416, 6.536, 14.742], [2.143, 6.17, 19.515], [0.522, 1.552, 14.002], [4.428, 4.546, 23.547], [5.863, 1.045, 22.024], [9.676, 1.048, 23.549], [6.223, 9.807, 17.76], [2.024, 9.797, 21.539], [4.331, 0.923, 16.045], [9.679, 4.548, 23.546], [0.825, 9.912, 18.108], [1.184, 8.173, 19.904], [9.995, 2.8, 21.731], [3.401, 0.73, 13.032], [6.091, 2.524, 17.848], [8.53, 9.795, 23.122], [10.0, 9.801, 21.733], [4.746, 2.795, 21.733], [7.435, 9.753, 19.373], [6.114, 4.546, 19.92], [7.273, 6.298, 21.537], [9.998, 6.298, 21.727], [3.403, 7.048, 18.365], [0.667, 3.053, 15.46], [8.566, 4.656, 19.566], [9.987, 4.577, 18.167], [8.528, 2.797, 23.124], [4.748, 9.794, 21.731], [7.274, 9.792, 21.54], [7.238, 4.55, 23.493], [1.988, 8.046, 23.49], [4.951, 0.917, 17.939], [2.024, 6.294, 21.534], [10.261, 8.188, 18.262], [2.571, 3.46, 15.1], [4.748, 6.295, 21.73], [0.612, 1.051, 22.023], [6.064, 0.933, 19.899], [0.351, 1.11, 16.202], [8.513, 10.198, 15.074], [2.214, 10.049, 19.457], [2.105, 2.926, 19.394], [9.68, 8.046, 23.543], [8.875, 2.822, 17.864], [0.615, 8.047, 22.018], [5.866, 8.045, 22.024], [3.279, 6.295, 23.119], [3.278, 2.797, 23.122], [4.428, 8.045, 23.547], [7.219, 6.156, 19.321], [3.28, 9.794, 23.121], [7.272, 2.796, 21.54], [7.235, 1.046, 23.493], [4.987, 8.087, 17.727], [5.133, 4.505, 15.869], [0.818, 1.192, 19.852], [9.175, 0.146, 12.826], [4.478, 2.388, 14.464], [0.541, 6.321, 18.44], [8.267, 2.122, 13.125], [0.233, 7.815, 16.418], [3.152, 5.556, 16.322], [7.799, 8.19, 16.174], [7.017, 5.776, 15.387], [6.052, 5.411, 16.272], [8.395, 9.471, 16.15], [8.869, 9.864, 17.467], [8.67, 6.066, 17.385], [0.64, 0.548, 14.948], [3.097, 8.96, 14.302], [9.491, 3.783, 14.714], [6.588, 8.668, 11.955], [5.987, 6.104, 17.534], [8.579, 0.923, 19.517]]}, "run_times": ["melt and quench of 2 cells with the learned potential PET-MAD, 64 runs (164 atoms): 2,577 to 6,967 s each on 4 vCPUs (AMD EPYC, Intel Xeon).", "r²SCAN relaxation, 128 runs (164 atoms): 108 to 1,309 s each on 16 vCPUs (AMD EPYC, Intel Xeon).", "HSE06 single point, 4 runs (164 atoms): 462 to 639 s each on 16 vCPUs (AMD EPYC)."]}